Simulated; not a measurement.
{"formula": "C16H12N2O3", "space_group": "P-1", "property": "refractive index and optical absorption", "method": {"name": "r²SCAN+rVV10 by independent particles, moved to HSE06's gap, without excitons, local fields, phonons or spin–orbit coupling", "program": "dft", "known_error": "In our tests on three crystals of molecules or rare-gas atoms the refractive index was 6 to 9% too high, partly because their relaxed cells are denser than the measured ones."}, "notes": ["Local fields, which are strong in a molecule or a molecular ion, would lower the index most along its bonds, and can halve the birefringence, though they hardly changed a carbonate's.", "The onsets rest on HSE06's gap, which is too narrow in such crystals, and leave out excitons, which lower a real edge and so take back much of that error, or reverse it. In our two tests, that gap lay 0.3 and 0.4 eV above the measured edge of absorption.", "The remaining notes are on the crystal's structure and ground state.", "In a crystal of molecules, the gap in r²SCAN+rVV10 was typically 35 to 45% narrower than by G₀W₀ in our tests."], "values": {"refractive_index_at_long_wavelengths": 1.89, "electronic_permittivity": 3.56, "refractive_index_at_589_nm": 1.99, "refractive_index_at_589_nm_by_polarisation": {"at 38° from b": 1.59, "at 16° from a": 2.13, "at 45° from c": 2.19}, "birefringence_at_long_wavelengths": 0.497, "birefringence_at_589_nm": 0.605, "abbe_number": 9.9, "onset_of_direct_absorption_at_1_per_μm_eV": 3.25, "onset_above_band_gap_eV": 0.09, "onset_of_direct_absorption_at_10_per_μm_eV": 3.43, "direct_absorption_at_589_nm_per_μm": 0, "efficiency_of_an_ideal_solar_cell_0.5_μm_thick_by_direct_absorption_percent": 2.4}, "structure": {"cell": {"a": 6.825, "b": 8.977, "c": 10.87, "alpha": 84.37, "beta": 85.86, "gamma": 68.15}, "sites": [["C", "2i", 0.0053, -0.0016, 0.2311], ["C", "2i", 0.0174, 0.3836, 0.3831], ["C", "2i", 0.0545, 0.1263, 0.1701], ["C", "2i", 0.0768, 0.4726, 0.2848], ["C", "2i", 0.0729, 0.7722, 0.9194], ["C", "2i", 0.0795, 0.7975, 0.4246], ["C", "2i", 0.1527, 0.8948, 0.324], ["C", "2i", 0.1716, 0.2514, 0.446], ["C", "2i", 0.1728, 0.027, 0.8035], ["C", "2i", 0.2029, 0.5729, 0.5767], ["C", "2i", 0.2501, 0.7993, 0.9538], ["C", "2i", 0.2876, 0.4323, 0.25], ["C", "2i", 0.2977, 0.9287, 0.8966], ["C", "2i", 0.3854, 0.2126, 0.4098], ["C", "2i", 0.4411, 0.3033, 0.3141], ["C", "2i", 0.4483, 0.2892, 0.9213], ["H", "2i", 0.0454, 0.4265, 0.7613], ["H", "2i", 0.0402, 0.6702, 0.9647], ["H", "2i", 0.1929, 0.1452, 0.197], ["H", "2i", 0.2162, 0.1229, 0.7563], ["H", "2i", 0.3345, 0.5019, 0.1748], ["H", "2i", 0.337, 0.2954, 1.0001], ["H", "2i", 0.3912, 0.6421, 0.4435], ["H", "2i", 0.3806, 0.3878, 0.8517], ["H", "2i", 0.4354, 0.9495, 0.9216], ["H", "2i", 0.3938, 0.7251, 0.712], ["H", "2i", 0.5043, 0.1133, 0.4592], ["H", "2i", 0.4904, 0.1759, 0.8783], ["O", "2i", 0.336, 0.8861, 0.3243], ["O", "2i", 0.3492, 0.4581, 0.6236], ["O", "2i", 0.3667, 0.6923, 0.0407], ["N", "2i", 0.1191, 0.1606, 0.5427], ["N", "2i", 0.2383, 0.6719, 0.48]], "relaxed_in": "r²SCAN+rVV10", "starting_structure": "a measured one from the Crystallography Open Database"}, "ground_state": {"method": "r²SCAN+rVV10", "program": "dft", "energy_above_hull_meV_per_atom": 219, "magnetic_order": "none"}, "notes_on_the_results": {"notes": ["Every transition is moved up by 0.76 eV, which makes the least direct gap 3.22 eV, as in HSE06. The band gap in HSE06 is 3.16 eV, and without phonons nothing is absorbed between the two.", "The transition across r²SCAN+rVV10's least direct gap, at Γ, is forbidden or nearly so: its Kane energy 2|p|²/m is under 0.01 eV. The first transition at that point whose mean Kane energy is 1 eV or more lies 1.33 eV higher.", "Some polarisation reaches 1 per μm at 3.22 eV, and at 3.47 eV all of them do, a spread of 0.25 eV. The first polarisation lies at 42° from c and the last at 26° from b, 90° apart.", "Up to 10 eV, the mean ε₂, smoothed by 0.1 eV, has peaks of 4.8 at 3.6 eV, 3.5 at 5.3 eV, 2.7 at 6.1 eV and 2.4 at 6.6 eV.", "Sunlight (AM1.5G) offers 1.2 mA/cm² above the band gap of 3.16 eV, of which a film 500 nm thick on a mirror, with no reflection at its front, absorbs 0.9 by direct transitions. With only the radiative loss of a perfect absorber with that gap, a film's efficiency would be 2.4%.", "The remaining notes are on the crystal's structure and ground state.", "Its volume ends 7% smaller than in the measured structure from which it began. The calculation leaves out thermal and zero-point expansion."]}, "run_times": {"this_property": ["HSE06 single point with band energies (66 atoms, 18 k-points, bands at 6 k-points): 54 s on 32 vCPUs (Intel Xeon).", "r²SCAN+rVV10 single point with independent-particle optics (66 atoms, 36 k-points, 257 bands, k·p interpolation between the k-points): 38 s on 16 vCPUs (AMD EPYC).", "r²SCAN+rVV10 single point with independent-particle optics (66 atoms, 36 k-points, 1 k-point for the optics, 84 empty bands): 68 s on 16 vCPUs (Intel Xeon).", "Together these used 57 vCPU-minutes."]}}